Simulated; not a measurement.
{"formula": "Tl5Os2Br12", "space_group": "P-1", "property": "magnetic ground state among collinear orders", "method": {"name": "r²SCAN+rVV10", "program": "dft", "known_error": "On oxides and halides that come out as metals without a U in our tests, it told rightly whether a magnet has a net moment or is an antiferromagnet in 25 of 44, and gave moments to 32 of 38 that have no magnetic order. Its competing phases and elements may have used any of our builds. Put on one zero, their energies agreed within 0.13 meV per atom in nine of ten, but about one magnetic run in fifty ended in another state."}, "notes": ["The moments are spins alone, and a site's is that within a sphere whose radius is about 0.4 of its atom's shortest bond.", "A label such as Tl3 counts that element's sites, in the structure's order.", "The values with spin–orbit coupling rest on a further run, with no atom moved and the spins started along c. All the others leave it out.", "Without a U, r²SCAN+rVV10 can turn an insulating oxide or halide with moments into a metal.", "r²SCAN+rVV10 can give a metal moments that are too large, or that the real one lacks, and can choose the wrong order."], "caution": "Some of these results are doubtful; see the notes after them.", "structure": {"cell": {"a": 7.548, "b": 8.417, "c": 11.328, "alpha": 100.5, "beta": 103.59, "gamma": 106.49}, "sites": [["Tl", "1a", 0, 0, 0], ["Tl", "2i", 0.281, 0.6111, 0.6686], ["Tl", "2i", 0.2973, 0.6179, 0.0915], ["Os", "2i", 0.381, 0.0489, 0.5128], ["Br", "2i", 0.0356, 0.6525, 0.8477], ["Br", "2i", 0.0828, 0.7962, 0.4278], ["Br", "2i", 0.2661, 0.1283, 0.3196], ["Br", "2i", 0.3581, 0.026, 0.7213], ["Br", "2i", 0.4153, 0.2926, 0.0615], ["Br", "2i", 0.4478, 0.6443, 0.3922]], "relaxed_in": "r²SCAN+rVV10", "starting_structure": "a calculated one from the Alexandria database"}, "values": {"magnetic_order": "ferromagnetic", "kind_of_order_is_decided_in_this_method": false, "net_moment_μB_per_formula_unit": 0.86, "magnetisation_T": 0.015, "site_moments_μB": {"Tl3": 0.05, "Os": 0.11, "Br1": 0.07, "Br5": 0.04, "Br6": 0.03}, "spin_polarisation_at_fermi_level_percent": -38, "with_spin_orbit": {"net_spin_moment_μB_per_formula_unit": 0.7}, "without_it_on_the_same_k_points": {"net_spin_moment_μB_per_formula_unit": 0.83}, "list_of_orders": [{"order": "parallel spins", "energy_meV_per_magnetic_atom": 0}, {"order": "no moments", "energy_meV_per_magnetic_atom": 4.3}]}, "ground_state": {"method": "r²SCAN+rVV10", "program": "dft", "energy_above_hull_meV_per_atom": 114}, "notes_on_the_results": {"notes": ["A second start reached a lower form with another magnetic state, so the kind of order isn't decided.", "By their coarse meshes of k-points, the list's energies can be several meV off.", "The polarisation is averaged over about 0.1 eV, and is negative since it favours the minority spin.", "The crystal's relaxation moved far from the starting structure.", "Started from a learned potential's guess instead, DFT relaxes the crystal into another form, with space group P-1 and 32.23 Å³ per atom, which is 20 meV per atom lower, and which the energy above the hull doesn't count. That form has no moments.", "The magnetic order is undecided, since a rougher run with opposed spins, which are slight within the atomic spheres, ended near or below parallel spins and wasn't followed up. The values are for the lowest of the other states.", "No state is clearly lower than this one, of those found from seven collinear starts. The list's distances and energies, per Os, are from rougher runs with fewer k-points, on the structure relaxed from parallel spins. With the two compared states relaxed and with the full k-points, the best other state lies 4.5 meV per Os higher. One rougher run, whose opposed spins are slight within the atomic spheres, ended 0.3 meV per Os below parallel spins, and isn't counted among the other states. So parallel spins may lead by less or not at all.", "The majority spin has a gap of 1.07 eV, with the Fermi level within 0.05 eV of its lower edge."]}}